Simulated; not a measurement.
{"title": "On fluorinated bixbyite In₂O₃(111), with 3.4 F per nm², one In atom takes 2 OiPr in exchange for the surface's halide", "sort": "ligand exchange", "process": "A model of a step in thermal atomic layer etching. Materials and reagents are varied systematically, so this pair needn't be a known or workable etch.", "surface": "fluorinated bixbyite In₂O₃(111), with 3.4 F per nm². The reacting atom is one of the top In atoms, chosen for its bonds to F. It starts with 3 O and 3 F as neighbours, of which no F is terminal.", "notation": "Each energy is that of its equation's right side less the left, so it's negative where energy is released. What isn't in square brackets is a gas. OiPr is isopropoxide.", "series": [{"series": "On fluorides and fluorinated surfaces, a metal atom takes 2 OiPr in exchange for the surface's halide", "what_changes": "the surface", "here": "fluorinated bixbyite In₂O₃(111), with 3.4 F per nm²"}, {"series": "On fluorinated bixbyite In₂O₃(111), with 3.4 F per nm², one In atom takes 2 of an anionic ligand in exchange for the surface's halide", "what_changes": "the ligand", "here": "OiPr"}, {"series": "On fluorinated bixbyite In₂O₃(111), with 3.4 F per nm², one In atom takes one OiPr after another", "what_changes": "their number", "here": 2}], "method": {"slab": "The slab was cut from the bulk crystal, with 3 trilayers, of which the lowest is held. Some of the top layer's O were each exchanged for two F, at places that were sought with the learned potential PET-MAD and ranked in r²SCAN+rVV10. Its back has the same ending, which is held too. For this record DFT relaxed all but the 43 held atoms of the slab's 126 (In₄₈O₆₆F₁₂), in a periodic cell of 14.32 by 14.32 Å at 120° (1.78 nm²) that is 27.5 Å high.", "dft": "Plane-wave PAW DFT in our DFT code, with a cutoff of 570 eV (around which the plane waves fade out), a 2×2 mesh of k-points shifted from Γ by 0.5 and 0.5 of a step, Gaussian smearing of 0.02 eV and a dipole correction. Each gas is one molecule in a box, at the same cutoff. Structures were converged on r²SCAN+rVV10's own forces, to 0.03 eV/Å unless a doubt says otherwise, by our optimiser, in which a learned potential only chooses the next point. Each energy is then a single point with a search for lower electronic states, magnetic ones included. The values in HSE06-D3(BJ), rev-vdW-DF2, RPBE and ωB97M-V are such single points on r²SCAN+rVV10's structures, and not those methods' own minima or saddles. RPBE has no dispersion term, so can put a state that dispersion binds, as it does a large adsorbed molecule, far too high.", "search": "Each changed surface was searched with the potential PET-MAD-S 1.6, learned from r²SCAN without spin, with D3(BJ) added, in 144 to 576 relaxations from random starts, short hot dynamics, ligands placed anew and hops of anions. Only forms in which every ligand is whole and bonded to the reacting atom, and no other metal atom has moved by over 1.6 Å, were counted. Those counts include a deeper search, from new starts and with more moves of anions, for the surface with 2 OiPr on its In atom and 2 F fewer and the surface without its In atom and 3 F. The vacancy was also searched without the limit on moves, which gained 0.1 eV at most. Molecules' shapes and spins were searched with the learned potential OrbMol-v2. DFT relaxed the lowest one or few of each, and its own lowest is given. A lower form may exist."}, "known_errors": ["This sort missed our check against the temperatures at which chlorosilanes and TiCl₄ begin to etch fluoride powders, which tests only an order. Over 17 cases, the energy of an atom's whole removal from one flat face in r²SCAN+rVV10 put 28 of 38 like pairs (74%) in the measured order, where the mark was 75% and chance gives 50%. Those cases rest on seven slabs, and no other ligand or sort of surface was tested.", "A search with twice the effort and another seed led DFT to a form of one of the changed surfaces over 0.1 eV lower in 11 of 46 repeated cases (by up to 1.33 eV). Those repeats were made without any deeper search. On halides, slabs with 1.5 to 2.1 times the atoms changed 12 cases' energies by 0.076 eV on average (2.1% of their mean size), and by at most 0.22. VASP, on the same structures and where it found the same total moments, changed 26 cases' energies by 0.035 eV on average (1.3% of their mean size), and by at most 0.18. A finer k-mesh changed 24 cases' energies by 0.007 eV on average (0.2% of their mean size), and by at most 0.08.", "With two or more ligands on the atom, one search alone can miss a far lower form. ", "Molecules and crystals passed our check of the changes between like cases, against measured or tabulated enthalpies, which include the vibrations that these energies lack. r²SCAN+rVV10's mean errors, with their shares of the enthalpies' mean size, were 0.17 eV (5%) for 19 sublimations of halides, 0.10 eV (9%) for 13 gaseous dimers and adducts, 0.31 eV (33%) for 9 gas reactions that each exchange two to four F for Cl (half of it from InF₃ alone) and 0.33 eV (35%) for 4 reactions that form gaseous acetylacetonates. In the first two groups its values mostly lie above the enthalpies. On r²SCAN+rVV10's structures the four shares were 4, 8, 50 and 52% in HSE06-D3(BJ); 11, 10, 39 and 46% in rev-vdW-DF2; 43, 42, 41 and 53% in RPBE; 4, 5, 35 and 24% in ωB97M-V.", "Energies are electronic ones, extrapolated to no smearing, with no zero-point, thermal or entropy terms and no spin–orbit coupling. They hold for this slab and coverage, and the slab's size wasn't varied for this case.", "These are differences between minima. No barrier was calculated, nor any decomposition of the ligands, and each gas is the one written molecule, though some would condense or form larger ones."], "values": [{"quantity": "energy to take up the last ligand from its acid", "definition": "[the surface with 1 OiPr on its In atom and 1 F fewer] + iPrOH → [the surface with 2 OiPr on its In atom and 2 F fewer] + HF", "eV": {"r²SCAN+rVV10": 0.0, "HSE06-D3(BJ)": -0.08, "rev-vdW-DF2": 0.01, "RPBE": 0.8, "ωB97M-V": -0.07}, "agreement": "The 4 methods with dispersion lie on both sides of zero, and span 0.09 eV."}, {"quantity": "energy for the atom to leave with its ligands", "definition": "[the surface with 2 OiPr on its In atom and 2 F fewer] → [the surface without its In atom and 3 F] + InF(OiPr)₂", "eV": {"r²SCAN+rVV10": 7.26, "HSE06-D3(BJ)": 6.94, "rev-vdW-DF2": 6.1, "RPBE": 3.34, "ωB97M-V": 7.46}, "agreement": "The 4 methods with dispersion agree on the sign, and span 1.36 eV, or 19% of r²SCAN+rVV10's value. RPBE, without dispersion, has the same sign as r²SCAN+rVV10."}, {"quantity": "energy for the atom to leave as its plain halide", "definition": "[the starting surface] → [the surface without its In atom and 3 F] + InF₃", "eV": {"r²SCAN+rVV10": 6.65, "HSE06-D3(BJ)": 6.17, "rev-vdW-DF2": 5.54, "RPBE": 3.88, "ωB97M-V": 6.68}, "agreement": "The 4 methods with dispersion agree on the sign, and span 1.14 eV, or 17% of r²SCAN+rVV10's value. RPBE, without dispersion, has the same sign as r²SCAN+rVV10."}, {"quantity": "energy of the whole removal from this site", "definition": "[the starting surface] + 2 iPrOH → [the surface without its In atom and 3 F] + InF(OiPr)₂ + 2 HF", "eV": {"r²SCAN+rVV10": 7.06, "HSE06-D3(BJ)": 6.59, "rev-vdW-DF2": 5.91, "RPBE": 4.55, "ωB97M-V": 7.14}, "agreement": "The 4 methods with dispersion agree on the sign, and span 1.23 eV, or 17% of r²SCAN+rVV10's value. RPBE, without dispersion, has the same sign as r²SCAN+rVV10."}], "states": {"about": "All of these are r²SCAN+rVV10's, unless a key names another method. An atom's number is its place in the cell, and a bonded neighbour is any atom within about 1.3 times the sum of the covalent radii. A slab's gap and edges are those of the whole thin slab at its k-points, surface states and underside included, so they aren't the material's own. Those points omit Γ, so they can overstate even the slab's gap, and serve only to compare states. Where a molecule has no bound empty level, its LUMO is a state of its box. The dipole is the whole cell's, and is positive where its positive end is on top. Numbers differ from state to state. Positions are those of the reacting atom, its ligands and their bonded neighbours, or of the atoms around a vacancy, with the vacuum along +z.", "each": [{"state": "the starting surface", "formula": "In₄₈O₆₆F₁₂", "bonded_neighbours_Å": {"In102": "O85 2.11, O86 2.11, O84 2.11, F122 2.22, F123 2.22, F121 2.22"}, "bonds_that_tie_it_to_the_surface_Å": {"In102": [2.11, 2.11, 2.11, 2.22, 2.22, 2.22]}, "bader_charges_e": {"In102": 2.03}, "gap_eV": {"r²SCAN+rVV10": 1.99, "HSE06-D3(BJ)": 2.96}, "band_edges_from_the_vacuum_eV": {"r²SCAN+rVV10": {"highest_filled": -7.25, "lowest_empty": -5.26}, "HSE06-D3(BJ)": {"highest_filled": -7.94, "lowest_empty": -4.98}}, "dipole_e_Å": 0.04, "positions_Å": "O84 15.99 0.97 12.30; O85 14.33 -1.93 12.30; O86 12.65 0.96 12.30; In102 14.32 0.00 13.16; F121 14.38 1.89 14.32; F122 12.66 -0.89 14.32; F123 15.92 -0.99 14.32"}, {"state": "the surface with 1 OiPr on its In atom and 1 F fewer", "formula": "In₄₈C₃H₇O₆₇F₁₁", "other_starts_relaxed_by_dft_lie_higher_by_eV": [0.07, 0.07], "bonded_neighbours_Å": {"In102": "O86 2.11, O84 2.12, O85 2.12, O126 2.24, F122 2.23, F121 2.25"}, "bonds_that_tie_it_to_the_surface_Å": {"In102": [2.11, 2.12, 2.12, 2.23, 2.25]}, "ligands'_bonds_to_metal_atoms_Å": ["OiPr: O126–In101 2.42, O126–In102 2.24, O126–In111 2.30"], "rise_from_its_starting_place_Å": 0.02, "bader_charges_e": {"In102": 2.0, "O126": -1.19, "sum over the ligands": -0.61}, "gap_eV": {"r²SCAN+rVV10": 2.01, "HSE06-D3(BJ)": 2.97}, "dipole_e_Å": 0.46}, {"state": "the surface with 2 OiPr on its In atom and 2 F fewer", "formula": "In₄₈C₆H₁₄O₆₈F₁₀", "other_starts_relaxed_by_dft_lie_higher_by_eV": [0.09, 0.09], "bonded_neighbours_Å": {"In102": "O85 2.12, O84 2.12, O86 2.13, O136 2.27, O125 2.30, F121 2.26"}, "bonds_that_tie_it_to_the_surface_Å": {"In102": [2.12, 2.12, 2.13, 2.26]}, "ligands'_bonds_to_metal_atoms_Å": ["OiPr: O125–In99 2.43, O125–In102 2.30, O125–In110 2.30", "OiPr: O136–In101 2.44, O136–In102 2.27, O136–In111 2.28"], "rise_from_its_starting_place_Å": 0.1, "bader_charges_e": {"In102": 1.97, "O125": -1.19, "O136": -1.19, "sum over the ligands": -1.25}, "gap_eV": {"r²SCAN+rVV10": 2.02, "HSE06-D3(BJ)": 2.98}, "band_edges_from_the_vacuum_eV": {"r²SCAN+rVV10": {"highest_filled": -6.48, "lowest_empty": -4.46}, "HSE06-D3(BJ)": {"highest_filled": -7.18, "lowest_empty": -4.2}}, "dipole_e_Å": 0.81, "positions_Å": "O84 15.96 0.96 12.33; O85 14.34 -1.91 12.31; O86 12.67 0.95 12.31; In99 17.79 -0.08 13.12; In101 12.52 -2.97 13.12; In102 14.32 -0.02 13.26; In110 15.90 -3.09 13.45; In111 10.85 0.18 13.44; F121 14.34 1.96 14.34; O125 16.00 -1.03 14.46; C126 16.22 -1.03 15.91; C127 15.99 0.36 16.47; C128 17.62 -1.52 16.22; H129 15.50 -1.73 16.33; H130 14.98 0.72 16.26; H131 16.71 1.06 16.05; H132 16.12 0.34 17.55; H133 18.38 -0.84 15.82; H134 17.79 -2.53 15.81; H135 17.75 -1.58 17.30; O136 12.59 -0.91 14.43; C137 12.56 -1.02 15.88; C138 11.63 -2.15 16.28; C139 12.13 0.30 16.48; H140 13.57 -1.27 16.20; H141 11.96 -3.11 15.88; H142 10.61 -1.94 15.93; H143 11.60 -2.24 17.37; H144 11.08 0.51 16.25; H145 12.74 1.13 16.11; H146 12.22 0.27 17.57"}, {"state": "iPrOH", "formula": "C₃H₈O", "bonded_neighbours_Å": {"H1": "O2 0.96"}, "bader_charges_e": {"H1": 0.55, "O2": -1.11}}, {"state": "HF", "formula": "HF", "bonded_neighbours_Å": {"H1": "F2 0.92"}, "bader_charges_e": {"H1": 0.72, "F2": -0.72}}, {"state": "the surface without its In atom and 3 F", "formula": "In₄₇O₆₆F₉", "other_starts_relaxed_by_dft_lie_higher_by_eV": [0.38, 0.4, 0.47], "bonded_neighbours_Å": {"O86": "In110 2.06, In61 2.08, In100 2.13", "O85": "In109 2.06, In59 2.08, In101 2.13", "O84": "In108 2.06, In60 2.08, In99 2.13", "F120": "In110 2.12, In101 2.21", "F121": "In109 2.12, In99 2.21", "In110": "O86 2.06, O92 2.15, O89 2.15, O117 2.16, F120 2.12", "In109": "O85 2.06, O91 2.15, O88 2.15, O119 2.16, F121 2.12", "In108": "O84 2.06, O90 2.15, O87 2.15, O118 2.16, F122 2.12"}, "gap_eV": {"r²SCAN+rVV10": 1.71, "HSE06-D3(BJ)": 2.71}, "dipole_e_Å": 0.43, "positions_Å": "O84 16.06 0.93 12.23; O85 14.26 -1.97 12.23; O86 12.65 1.04 12.23; In108 16.14 2.71 13.27; In109 15.75 -2.93 13.27; In110 11.07 0.22 13.27; F120 12.13 -1.15 14.48; F121 16.41 -1.32 14.48"}, {"state": "InF(OiPr)₂", "formula": "InC₆H₁₄O₂F", "other_starts_relaxed_by_dft_lie_higher_by_eV": [0.0], "bonded_neighbours_Å": {"In1": "O14 1.97, O3 1.97, F2 1.97"}, "bader_charges_e": {"In1": 1.84, "F2": -0.74, "O3": -1.12, "O14": -1.12}, "homo_lumo_gap_eV": {"r²SCAN+rVV10": 3.92, "HSE06-D3(BJ)": 5.06}, "positions_Å": "In1 9.86 9.45 8.94; F2 8.44 10.80 8.75; O3 9.40 7.55 8.67; C4 8.05 7.21 8.39; C5 7.60 7.81 7.07; C6 7.13 7.61 9.53; H7 8.06 6.12 8.30; H8 7.56 8.91 7.14; H9 8.29 7.53 6.27; H10 6.60 7.47 6.79; H11 7.09 8.70 9.62; H12 6.11 7.25 9.37; H13 7.50 7.19 10.47; O14 11.66 10.16 9.31; C15 11.81 11.53 9.70; C16 13.29 11.73 9.99; C17 10.95 11.84 10.91; H18 11.51 12.18 8.88; H19 13.88 11.47 9.12; H20 13.59 11.08 10.82; H21 13.49 12.76 10.26; H22 11.20 11.17 11.74; H23 9.88 11.73 10.67; H24 11.09 12.87 11.25"}, {"state": "InF₃", "formula": "InF₃", "bonded_neighbours_Å": {"In1": "F4 1.92, F3 1.92, F2 1.92"}, "bader_charges_e": {"In1": 2.05, "F4": -0.68}}]}, "run_times": ["r²SCAN+rVV10 relaxation in our DFT code, with the learned potential PET-MAD choosing the steps, 15 runs (122 to 146 atoms): 87 to 659 s each on 16 vCPUs (AMD EPYC, Intel Xeon).", "r²SCAN+rVV10 single point in our DFT code, with a search for lower electronic states, 15 runs (122 to 146 atoms): 194 to 622 s each on 16 vCPUs (AMD EPYC, AMD EPYC 9755).", "search for low forms with the learned potential PET-MAD and D3(BJ), 7 runs (122 to 146 atoms): 1,435 to 3,901 s each on 16 vCPUs (AMD EPYC, Intel Xeon).", "search for low forms with the learned potential PET-MAD and D3(BJ) (126 atoms): 1,986 s on 32 vCPUs (AMD EPYC).", "rev-vdW-DF2 single point in our DFT code, with a search for lower electronic states, 5 runs (122 to 146 atoms): 163 to 401 s each on 16 vCPUs (AMD EPYC, Intel Xeon).", "RPBE single point in our DFT code, with a search for lower electronic states, 5 runs (122 to 146 atoms): 143 to 489 s each on 16 vCPUs (AMD EPYC, Intel Xeon).", "HSE06-D3(BJ) single point in our DFT code, with a search for lower electronic states, 2 runs (122 to 126 atoms): 30 to 31 s each on one H200.", "ωB97M-V single point in our DFT code, with a search for lower electronic states, 2 runs (122 to 126 atoms): 99 to 112 s each on one H200.", "HSE06-D3(BJ) single point in our DFT code, with a search for lower electronic states (136 atoms): 854 s on 32 vCPUs (AMD EPYC).", "ωB97M-V single point in our DFT code, with a search for lower electronic states (136 atoms): 3,731 s on 32 vCPUs (Intel Xeon).", "HSE06-D3(BJ) single point in our DFT code, with a search for lower electronic states, 2 runs (122 to 146 atoms): 34 to 40 s each on one H100.", "ωB97M-V single point in our DFT code, with a search for lower electronic states, 2 runs (122 to 146 atoms): 114 to 119 s each on one H100.", "search for a molecule's low forms with the learned potential OrbMol-v2, 4 runs (2 to 24 atoms): 16 to 82 s each on 8 vCPUs (AMD EPYC).", "r²SCAN+rVV10 relaxation of a molecule in our DFT code, with the learned potential OrbMol-v2 choosing the steps, 5 runs (2 to 24 atoms): 12 to 267 s each on 16 vCPUs (AMD EPYC, Intel Xeon).", "r²SCAN+rVV10 single point of a molecule in our DFT code, with a search for lower electronic states, 3 runs (2 to 12 atoms): 32 to 40 s each on 8 vCPUs (AMD EPYC).", "rev-vdW-DF2 single point of a molecule in our DFT code, with a search for lower electronic states, 3 runs (2 to 12 atoms): 18 to 24 s each on 8 vCPUs (AMD EPYC).", "RPBE single point of a molecule in our DFT code, with a search for lower electronic states, 3 runs (2 to 12 atoms): 9 to 14 s each on 8 vCPUs (AMD EPYC).", "HSE06-D3(BJ) single point of a molecule in our DFT code, with a search for lower electronic states, 3 runs (2 to 12 atoms): 19 to 32 s each on 8 vCPUs (AMD EPYC).", "a run of our DFT code that needed more memory (12 atoms): 41 s on 8 vCPUs (AMD EPYC).", "ωB97M-V single point of a molecule in our DFT code, with a search for lower electronic states (12 atoms): 16 s on one H200.", "ωB97M-V single point of a molecule in our DFT code, with a search for lower electronic states, 2 runs (2 to 4 atoms): 58 to 66 s each on 8 vCPUs (AMD EPYC).", "r²SCAN+rVV10 single point of a molecule in our DFT code, with a search for lower electronic states, 2 runs (24 atoms): 70 to 133 s each on 16 vCPUs (AMD EPYC 9755, Intel Xeon).", "rev-vdW-DF2 single point of a molecule in our DFT code, with a search for lower electronic states (24 atoms): 77 s on 16 vCPUs (Intel Xeon).", "RPBE single point of a molecule in our DFT code, with a search for lower electronic states (24 atoms): 28 s on 16 vCPUs (Intel Xeon).", "HSE06-D3(BJ) single point of a molecule in our DFT code, with a search for lower electronic states (24 atoms): 14 s on one H100.", "ωB97M-V single point of a molecule in our DFT code, with a search for lower electronic states (24 atoms): 32 s on one H100."]}